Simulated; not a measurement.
{"series": "CCHCH2CCCH2CH2CO* → CCHCHCCCH2CH2CO* + H*, on the clean faces of conductors", "what_changes": "the face", "about": "These values are gathered from the members' own records, and the series may have further members that aren't given here. A pair of members is compared in the methods that have both. The methods disagree on it if two put it in opposite orders, each by more than any stated margin, and it's otherwise too close to tell if one is within that margin. Signs are counted likewise. A percentage is null where the mean size is within the margin. Agreement between methods doesn't show that they're right.", "quantities": [{"quantity": "the reaction's energy, in eV", "methods_and_checks": ["Plane-wave PAW DFT. rev-vdW-DF2 made the structures and vibrations, from starts that learned potentials proposed, and r²SCAN+rVV10, optB88-vdW and RPBE are single points on those structures. optB88-vdW is close kin to rev-vdW-DF2, so their agreement shows little, and RPBE has no dispersion, so it binds large fragments too weakly. A star marks what is adsorbed. Each fragment is alone in its cell on a clean face, where a film that grows is crowded and rough. Energies are electronic, with no zero-point energy unless they say so. Against 9 binding energies of H, O and small molecules on Ru, Rh and Ir, derived from measurements, the mean absolute error was 0.33 eV (29% of the mean size) in rev-vdW-DF2, 0.49 (43%) in r²SCAN+rVV10, 0.33 (29%) in optB88-vdW and 0.29 (25%) in RPBE. In rev-vdW-DF2, all of them were too strong. RPBE's error is mostly that of NH₃ and two alkanes, which it binds too weakly or not at all. In rev-vdW-DF2, 7 differences between them of over 0.2 eV (0.61 on average) were 25% off, and 100% had the right sign. So rev-vdW-DF2 missed our pass mark (0.2 eV and 25%, with differences under 50% off and 85% right in sign). Trends between faces are barely tested. No measured case had a halogen, a precursor or a large ligand, or was on Mo or a compound."], "members": [{"member": "Ir(211)", "rev-vdW-DF2": -0.54, "r²SCAN+rVV10": -0.58, "optB88-vdW": -0.58, "RPBE": -0.63}, {"member": "Ru(0001)", "rev-vdW-DF2": -0.21, "r²SCAN+rVV10": -0.31, "optB88-vdW": -0.03, "RPBE": -0.09}], "agreement": {"margin": 0.05, "all methods but RPBE": {"on_each_member's_sign": {"agree": 1, "disagree": 0, "too_close_to_tell": 1}, "on_each_pair's_order": {"agree": 1, "disagree": 0}}, "all methods": {"on_each_member's_sign": {"agree": 1, "disagree": 0, "too_close_to_tell": 1}, "on_each_pair's_order": {"agree": 1, "disagree": 0}}, "r²SCAN+rVV10 against rev-vdW-DF2": {"on_each_member's_sign": {"agree": 2, "disagree": 0}, "on_each_pair's_order": {"agree": 1, "disagree": 0}, "mean_difference": -0.07, "mean_absolute_difference_as_percent_of_the_mean_size": 18.7, "mean_absolute_difference_in_changes_between_members_as_percent_of_their_mean_size": 18.2}, "optB88-vdW against rev-vdW-DF2": {"on_each_member's_sign": {"agree": 1, "disagree": 0, "too_close_to_tell": 1}, "on_each_pair's_order": {"agree": 1, "disagree": 0}, "mean_difference": 0.07, "mean_absolute_difference_as_percent_of_the_mean_size": 29.3, "mean_absolute_difference_in_changes_between_members_as_percent_of_their_mean_size": 66.7}, "RPBE against rev-vdW-DF2": {"on_each_member's_sign": {"agree": 2, "disagree": 0}, "on_each_pair's_order": {"agree": 1, "disagree": 0}, "mean_difference": 0.015, "mean_absolute_difference_as_percent_of_the_mean_size": 28.0, "mean_absolute_difference_in_changes_between_members_as_percent_of_their_mean_size": 63.6}}}, {"quantity": "the barrier, as the rise from the reactants to the highest of them, the top and the products, in eV", "methods_and_checks": ["Plane-wave PAW DFT. rev-vdW-DF2 made the structures and vibrations, from starts that learned potentials proposed, and r²SCAN+rVV10, optB88-vdW and RPBE are single points on those structures. optB88-vdW is close kin to rev-vdW-DF2, so their agreement shows little, and RPBE has no dispersion, so it binds large fragments too weakly. A star marks what is adsorbed. Each fragment is alone in its cell on a clean face, where a film that grows is crowded and rough. Energies are electronic, with no zero-point energy unless they say so. Against 15 barriers of small molecules on Ru, Rh, Ir and NiAl, derived from measurements (three are those of functionals that match molecular beams, one of them RPBE), the mean absolute error was 0.41 eV (46% of the mean size) in rev-vdW-DF2, 0.50 (55%) in r²SCAN+rVV10, 0.35 (39%) in optB88-vdW and 0.16 (18%) in RPBE. On average rev-vdW-DF2 put the 7 from the gas 0.56 eV (77%) too low, the 5 splittings on the surface 0.29 eV (31%) too low and the 3 recombinations 0.28 eV (22%) too high. In rev-vdW-DF2, 29 differences between them of over 0.2 eV (0.87 on average) were 58% off, and 86% had the right sign. So rev-vdW-DF2 missed our pass mark (0.2 eV and 25%, with differences under 50% off and 85% right in sign). RPBE met it. Trends between faces are barely tested. No measured case had a halogen, a precursor or a large ligand, or was on Mo or a silicide."], "members": [{"member": "Ir(211)", "rev-vdW-DF2": 0.67, "r²SCAN+rVV10": 0.65, "optB88-vdW": 0.79, "RPBE": 0.88}, {"member": "Ru(0001)", "rev-vdW-DF2": 0.56, "r²SCAN+rVV10": 0.51, "optB88-vdW": 0.75, "RPBE": 0.69}], "agreement": {"margin": 0.05, "all methods but RPBE": {"on_each_member's_sign": {"agree": 2, "disagree": 0}, "on_each_pair's_order": {"agree": 0, "disagree": 0, "too_close_to_tell": 1}}, "all methods": {"on_each_member's_sign": {"agree": 2, "disagree": 0}, "on_each_pair's_order": {"agree": 0, "disagree": 0, "too_close_to_tell": 1}}, "r²SCAN+rVV10 against rev-vdW-DF2": {"on_each_member's_sign": {"agree": 2, "disagree": 0}, "on_each_pair's_order": {"agree": 1, "disagree": 0}, "mean_difference": -0.035, "mean_absolute_difference_as_percent_of_the_mean_size": 5.7, "mean_absolute_difference_in_changes_between_members_as_percent_of_their_mean_size": 27.3}, "optB88-vdW against rev-vdW-DF2": {"on_each_member's_sign": {"agree": 2, "disagree": 0}, "on_each_pair's_order": {"agree": 0, "disagree": 0, "too_close_to_tell": 1}, "mean_difference": 0.155, "mean_absolute_difference_as_percent_of_the_mean_size": 25.2, "mean_absolute_difference_in_changes_between_members_as_percent_of_their_mean_size": 63.6}, "RPBE against rev-vdW-DF2": {"on_each_member's_sign": {"agree": 2, "disagree": 0}, "on_each_pair's_order": {"agree": 1, "disagree": 0}, "mean_difference": 0.17, "mean_absolute_difference_as_percent_of_the_mean_size": 27.6, "mean_absolute_difference_in_changes_between_members_as_percent_of_their_mean_size": 72.7}}}]}